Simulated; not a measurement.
{"series": "the passivants of one O vacancy (at O135, a vacancy of O) in a stack of amorphous Al₂O₃ on amorphous In₃GaZn₂O₈, by the passivant", "what_changes": "the passivant", "about": "These values are gathered from the members' own records, and the series may have further members that aren't given here. A pair of members is compared in the methods that have both. The methods disagree on it if two put it in opposite orders, each by more than any stated margin, and it's otherwise too close to tell if one is within that margin. Signs are counted likewise. A percentage is null where the mean size is within the margin. Agreement between methods doesn't show that they're right.", "quantities": [{"quantity": "the binding energy against the free atoms or radicals, in eV, with the Fermi level at mid-gap in amorphous In₃GaZn₂O₈", "methods_and_checks": ["Plane-wave PAW DFT, with waves that fade out about a cutoff of 510 eV and end at 561, the one k-point (¼, ¼, ¼) and 0.01 eV of Gaussian smearing. The meta-GGA r²SCAN and the screened hybrid HSE06 each relaxed all the atoms, at a fixed lattice. The learned potential PET-MAD proposed the forms. Each defect is in its lowest held charge, and a group such as OH is whole unless a note says otherwise. A layer's band edges are calculated apart, in the same functional on a k-mesh, and lined up by the potential at its inner atoms. They are the bulk material's, and lack a thin layer's confinement, though a monolayer's are those of the lone sheet. A crystal's have r²SCAN's shift from spin–orbit coupling, which nothing else has, and a glass's lie in the tails of its bands. Against 10 measured activation energies of H₂'s reaction with dangling bonds and of the H's loss, with zero-point terms, HSE06 was 0.35 eV off on average (16% of their size). That missed our marks, but beat predicting no change between like cases. The others' mean misses were: HISS 0.36 eV (17%), r²SCAN 0.39 eV (18%). At the Si and Ge of a channel, its barriers counted from H₂ in the gas were on average 0.33 eV too low (21%), and its energies to free an H atom 0.48 eV too high (18%). Some of the measured barriers count from H₂ dissolved in the oxide, which could move that first error by 0.1 eV (6%) either way. Those are all in Si, SiGe, SiC or SiO₂, and no other material's, passivant's or step's energy was checked. r²SCAN's anharmonic X–H stretches were on average 2.6% from 12 measured ones, some of them on free surfaces. That failed our check, as it did no better between like cases than predicting no change. Against 10 measured levels of dangling bonds at Si and SiC under SiO₂, HSE06 was 0.58 eV off on average (28% of the gap). That failed our check, as it did no better between like cases than predicting no change. On Si its +1/0 levels were on average 0.31 eV too low (28%), and its 0/−1 levels 0.13 eV too high (12%). On SiC those of a C adatom over a second-layer C, which may not be the measured centre, were 2.01 eV too high (62%). Against 46 measured levels of main-group defects in bulk crystals, placed in the middle of such stacks' channels, HSE06 gave a value for 43, and was 0.13 eV off on average (7% of the gap). That missed our marks, but beat predicting no change between like cases. Against 24 measured levels of transition metals placed likewise, HSE06 was 0.18 eV off on average (13% of the gap). That passed our check. Against 9 measured levels in insulators, which are less surely assigned, HSE06 gave a value for 7, and was 0.54 eV off on average (8% of the insulator's calculated gap), mostly too low. That missed our marks, but beat predicting no change between like cases. Against 36 measured valence offsets at insulators, HSE06 was 0.73 eV off on average (36% of their size), mostly too low. That missed our marks, but beat predicting no change between like cases. HSE06's isotropic hyperfine couplings were a median of 22% from 9 measured ones. That missed our marks, but beat predicting no change between like cases."], "members": [{"member": "2 F", "note": "At mid-gap HSE06 has the charge +2 when bare, and 0 with the passivant. Bare: In charge +2 the atoms ended in different forms in HSE06 and r²SCAN, so part of their difference is one of structure. With the passivant: In charge 0 the atoms ended in different forms in HSE06 and r²SCAN, so part of their difference is one of structure.", "HSE06": 7.34, "HISS": 7.41, "r²SCAN": 8.94}, {"member": "2 H", "note": "At mid-gap HSE06 has the charge +2 when bare, and +4 with the passivant. In HSE06's charge +4 the passivant has left the vacancy's neighbours, and bonds only to O73 and O121. That charge's energies and levels are those of the open vacancy with the passivant beside it. Bare: In charge +2 the atoms ended in different forms in HSE06 and r²SCAN, so part of their difference is one of structure. With the passivant: In charge +4 the atoms ended in different forms in HSE06 and r²SCAN, so part of their difference is one of structure. With the passivant: In HSE06's charge +4 the stack has rebonded well beyond the defect, and an atom over 5 Å away has moved by over 1 Å. Its energy and levels include that rearrangement.", "r²SCAN": 6.21}, {"member": "F", "note": "At mid-gap HSE06 has the charge +2 when bare, and +1 with the passivant. Bare: In charge +2 the atoms ended in different forms in HSE06 and r²SCAN, so part of their difference is one of structure.", "HSE06": 4.76, "HISS": 4.85, "r²SCAN": 5.7}, {"member": "H", "note": "At mid-gap HSE06 has the charge +2 when bare, and +3 with the passivant. In HSE06's charge +3 the passivant has left the vacancy's neighbours, and bonds only to O114. That charge's energies and levels are those of the open vacancy with the passivant beside it. Bare: In charge +2 the atoms ended in different forms in HSE06 and r²SCAN, so part of their difference is one of structure.", "HSE06": 3.3, "HISS": 3.41, "r²SCAN": 3.28}, {"member": "N", "note": "At mid-gap HSE06 has the charge +2 when bare, and +3 with the passivant. In HSE06's charge +5 the passivant has left the vacancy's neighbours, and bonds only to O256 and O121. The vacancy has itself moved or spread, so that charge's energies and levels include a rearrangement, which the bare defect's may lack. In HSE06's charge +4 the passivated vacancy has moved or spread, by the test that the bare one has. Such a charge's energies and levels include that rearrangement. Bare: In charge +2 the atoms ended in different forms in HSE06 and r²SCAN, so part of their difference is one of structure. With the passivant: In HSE06 these atoms have left their sites in the clean stack, by up to 2.6 Å: in charge +5, O256; in charge +4, O121 and O256; in charge +3 and +2, O121. The energies and levels of such a charge include that rearrangement. With the passivant: In charge +2 the atoms ended in different forms in HSE06 and r²SCAN, so part of their difference is one of structure. With the passivant: In HSE06's charge +5 and +4 the stack has rebonded well beyond the defect, and an atom over 5 Å away has moved by over 1 Å. Its energy and levels include that rearrangement. With the passivant: In HSE06 the far atoms' potential fits the model of charge +5 poorly, so its correction is less sure.", "HSE06": 2.96, "HISS": 2.72, "r²SCAN": 3.44}]}, {"quantity": "the energy that passivation takes up, in eV, with atoms exchanged with their elements and the Fermi level at mid-gap in amorphous In₃GaZn₂O₈", "methods_and_checks": ["Plane-wave PAW DFT, with waves that fade out about a cutoff of 510 eV and end at 561, the one k-point (¼, ¼, ¼) and 0.01 eV of Gaussian smearing. The meta-GGA r²SCAN and the screened hybrid HSE06 each relaxed all the atoms, at a fixed lattice. The learned potential PET-MAD proposed the forms. Each defect is in its lowest held charge, and a group such as OH is whole unless a note says otherwise. A layer's band edges are calculated apart, in the same functional on a k-mesh, and lined up by the potential at its inner atoms. They are the bulk material's, and lack a thin layer's confinement, though a monolayer's are those of the lone sheet. A crystal's have r²SCAN's shift from spin–orbit coupling, which nothing else has, and a glass's lie in the tails of its bands. Against 10 measured activation energies of H₂'s reaction with dangling bonds and of the H's loss, with zero-point terms, HSE06 was 0.35 eV off on average (16% of their size). That missed our marks, but beat predicting no change between like cases. The others' mean misses were: HISS 0.36 eV (17%), r²SCAN 0.39 eV (18%). At the Si and Ge of a channel, its barriers counted from H₂ in the gas were on average 0.33 eV too low (21%), and its energies to free an H atom 0.48 eV too high (18%). Some of the measured barriers count from H₂ dissolved in the oxide, which could move that first error by 0.1 eV (6%) either way. Those are all in Si, SiGe, SiC or SiO₂, and no other material's, passivant's or step's energy was checked. r²SCAN's anharmonic X–H stretches were on average 2.6% from 12 measured ones, some of them on free surfaces. That failed our check, as it did no better between like cases than predicting no change. Against 10 measured levels of dangling bonds at Si and SiC under SiO₂, HSE06 was 0.58 eV off on average (28% of the gap). That failed our check, as it did no better between like cases than predicting no change. On Si its +1/0 levels were on average 0.31 eV too low (28%), and its 0/−1 levels 0.13 eV too high (12%). On SiC those of a C adatom over a second-layer C, which may not be the measured centre, were 2.01 eV too high (62%). Against 46 measured levels of main-group defects in bulk crystals, placed in the middle of such stacks' channels, HSE06 gave a value for 43, and was 0.13 eV off on average (7% of the gap). That missed our marks, but beat predicting no change between like cases. Against 24 measured levels of transition metals placed likewise, HSE06 was 0.18 eV off on average (13% of the gap). That passed our check. Against 9 measured levels in insulators, which are less surely assigned, HSE06 gave a value for 7, and was 0.54 eV off on average (8% of the insulator's calculated gap), mostly too low. That missed our marks, but beat predicting no change between like cases. Against 36 measured valence offsets at insulators, HSE06 was 0.73 eV off on average (36% of their size), mostly too low. That missed our marks, but beat predicting no change between like cases. HSE06's isotropic hyperfine couplings were a median of 22% from 9 measured ones. That missed our marks, but beat predicting no change between like cases."], "members": [{"member": "2 F", "note": "At mid-gap HSE06 has the charge +2 when bare, and 0 with the passivant. Bare: In charge +2 the atoms ended in different forms in HSE06 and r²SCAN, so part of their difference is one of structure. With the passivant: In charge 0 the atoms ended in different forms in HSE06 and r²SCAN, so part of their difference is one of structure.", "HSE06": -5.79, "HISS": -6.11, "r²SCAN": -7.23}, {"member": "2 H", "note": "At mid-gap HSE06 has the charge +2 when bare, and +4 with the passivant. In HSE06's charge +4 the passivant has left the vacancy's neighbours, and bonds only to O73 and O121. That charge's energies and levels are those of the open vacancy with the passivant beside it. Bare: In charge +2 the atoms ended in different forms in HSE06 and r²SCAN, so part of their difference is one of structure. With the passivant: In charge +4 the atoms ended in different forms in HSE06 and r²SCAN, so part of their difference is one of structure. With the passivant: In HSE06's charge +4 the stack has rebonded well beyond the defect, and an atom over 5 Å away has moved by over 1 Å. Its energy and levels include that rearrangement.", "r²SCAN": -1.54}, {"member": "F", "note": "At mid-gap HSE06 has the charge +2 when bare, and +1 with the passivant. Bare: In charge +2 the atoms ended in different forms in HSE06 and r²SCAN, so part of their difference is one of structure.", "HSE06": -3.98, "HISS": -4.2, "r²SCAN": -4.85}, {"member": "H", "note": "At mid-gap HSE06 has the charge +2 when bare, and +3 with the passivant. In HSE06's charge +3 the passivant has left the vacancy's neighbours, and bonds only to O114. That charge's energies and levels are those of the open vacancy with the passivant beside it. Bare: In charge +2 the atoms ended in different forms in HSE06 and r²SCAN, so part of their difference is one of structure.", "HSE06": -1.03, "HISS": -1.15, "r²SCAN": -0.94}, {"member": "N", "note": "At mid-gap HSE06 has the charge +2 when bare, and +3 with the passivant. In HSE06's charge +5 the passivant has left the vacancy's neighbours, and bonds only to O256 and O121. The vacancy has itself moved or spread, so that charge's energies and levels include a rearrangement, which the bare defect's may lack. In HSE06's charge +4 the passivated vacancy has moved or spread, by the test that the bare one has. Such a charge's energies and levels include that rearrangement. Bare: In charge +2 the atoms ended in different forms in HSE06 and r²SCAN, so part of their difference is one of structure. With the passivant: In HSE06 these atoms have left their sites in the clean stack, by up to 2.6 Å: in charge +5, O256; in charge +4, O121 and O256; in charge +3 and +2, O121. The energies and levels of such a charge include that rearrangement. With the passivant: In charge +2 the atoms ended in different forms in HSE06 and r²SCAN, so part of their difference is one of structure. With the passivant: In HSE06's charge +5 and +4 the stack has rebonded well beyond the defect, and an atom over 5 Å away has moved by over 1 Å. Its energy and levels include that rearrangement. With the passivant: In HSE06 the far atoms' potential fits the model of charge +5 poorly, so its correction is less sure.", "HSE06": 1.94, "HISS": 1.97, "r²SCAN": 1.35}]}, {"quantity": "the level +3/+1 with the passivant, in eV over the valence edge of amorphous In₃GaZn₂O₈", "methods_and_checks": ["Plane-wave PAW DFT, with waves that fade out about a cutoff of 510 eV and end at 561, the one k-point (¼, ¼, ¼) and 0.01 eV of Gaussian smearing. The meta-GGA r²SCAN and the screened hybrid HSE06 each relaxed all the atoms, at a fixed lattice. The learned potential PET-MAD proposed the forms. Each defect is in its lowest held charge, and a group such as OH is whole unless a note says otherwise. A layer's band edges are calculated apart, in the same functional on a k-mesh, and lined up by the potential at its inner atoms. They are the bulk material's, and lack a thin layer's confinement, though a monolayer's are those of the lone sheet. A crystal's have r²SCAN's shift from spin–orbit coupling, which nothing else has, and a glass's lie in the tails of its bands. Against 10 measured activation energies of H₂'s reaction with dangling bonds and of the H's loss, with zero-point terms, HSE06 was 0.35 eV off on average (16% of their size). That missed our marks, but beat predicting no change between like cases. The others' mean misses were: HISS 0.36 eV (17%), r²SCAN 0.39 eV (18%). At the Si and Ge of a channel, its barriers counted from H₂ in the gas were on average 0.33 eV too low (21%), and its energies to free an H atom 0.48 eV too high (18%). Some of the measured barriers count from H₂ dissolved in the oxide, which could move that first error by 0.1 eV (6%) either way. Those are all in Si, SiGe, SiC or SiO₂, and no other material's, passivant's or step's energy was checked. r²SCAN's anharmonic X–H stretches were on average 2.6% from 12 measured ones, some of them on free surfaces. That failed our check, as it did no better between like cases than predicting no change. Against 10 measured levels of dangling bonds at Si and SiC under SiO₂, HSE06 was 0.58 eV off on average (28% of the gap). That failed our check, as it did no better between like cases than predicting no change. On Si its +1/0 levels were on average 0.31 eV too low (28%), and its 0/−1 levels 0.13 eV too high (12%). On SiC those of a C adatom over a second-layer C, which may not be the measured centre, were 2.01 eV too high (62%). Against 46 measured levels of main-group defects in bulk crystals, placed in the middle of such stacks' channels, HSE06 gave a value for 43, and was 0.13 eV off on average (7% of the gap). That missed our marks, but beat predicting no change between like cases. Against 24 measured levels of transition metals placed likewise, HSE06 was 0.18 eV off on average (13% of the gap). That passed our check. Against 9 measured levels in insulators, which are less surely assigned, HSE06 gave a value for 7, and was 0.54 eV off on average (8% of the insulator's calculated gap), mostly too low. That missed our marks, but beat predicting no change between like cases. Against 36 measured valence offsets at insulators, HSE06 was 0.73 eV off on average (36% of their size), mostly too low. That missed our marks, but beat predicting no change between like cases. HSE06's isotropic hyperfine couplings were a median of 22% from 9 measured ones. That missed our marks, but beat predicting no change between like cases."], "members": [{"member": "H", "note": "In HSE06's charge +3 the passivant has left the vacancy's neighbours, and bonds only to O114. That charge's energies and levels are those of the open vacancy with the passivant beside it. Bare: In charge +2 the atoms ended in different forms in HSE06 and r²SCAN, so part of their difference is one of structure.", "HSE06": 1.94, "TASK": 0.78, "r²SCAN": 0.98}, {"member": "N", "note": "In HSE06's charge +5 the passivant has left the vacancy's neighbours, and bonds only to O256 and O121. The vacancy has itself moved or spread, so that charge's energies and levels include a rearrangement, which the bare defect's may lack. In HSE06's charge +4 the passivated vacancy has moved or spread, by the test that the bare one has. Such a charge's energies and levels include that rearrangement. Bare: In charge +2 the atoms ended in different forms in HSE06 and r²SCAN, so part of their difference is one of structure. With the passivant: In HSE06 these atoms have left their sites in the clean stack, by up to 2.6 Å: in charge +5, O256; in charge +4, O121 and O256; in charge +3 and +2, O121. The energies and levels of such a charge include that rearrangement. With the passivant: In charge +2 the atoms ended in different forms in HSE06 and r²SCAN, so part of their difference is one of structure. With the passivant: In HSE06's charge +5 and +4 the stack has rebonded well beyond the defect, and an atom over 5 Å away has moved by over 1 Å. Its energy and levels include that rearrangement. With the passivant: In HSE06 the far atoms' potential fits the model of charge +5 poorly, so its correction is less sure.", "HSE06": 1.25, "HISS": 1.76, "TASK": 0.5, "r²SCAN": 0.38}]}]}